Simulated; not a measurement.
{"material": "amorphous Si₇₅Al₂₅ oxynitride with 20% N", "nominal_atomic_percent": {"Al": 9.24, "N": 12.61, "O": 50.42, "Si": 27.73}, "how_its_cells_were_made": "The learned potential PET-MAD-S 1.6 cooled 6 melts of about 100 atoms (starting temperature 3700 to 4400 K) at 81 to 96 K/ps, with its pressure corrected to DFT's, to 45% of their starting temperature, and then to 300 K in a few ps. VASP, in r²SCAN+rVV10 without spin, then relaxed each glass's atoms and volume at 0 K. Springs kept the hot anions from pairing. So fast a quench leaves more disorder than a real glass has, and the composition may really crystallise or unmix.", "cell": "Number 3 of 6. One cell's values scatter about the glass's.", "atoms_in_the_cell": {"Al": 9, "N": 13, "O": 50, "Si": 28}, "structure": {"method": "A learned potential's quench, last relaxed in r²SCAN+rVV10 by our DFT code.", "cubic_cell_side_angstrom": 11.034, "positions_angstrom": {"Al": [[3.9, 9.67, 1.3], [0.87, 1.11, 3.23], [9.77, 8.39, 0.04], [2.91, 10.28, 7.16], [2.42, 7.76, 2.4], [6.5, 5.79, 3.53], [1.25, 5.01, 6.36], [3.64, 5.44, 3.0], [10.71, 7.76, 6.05]], "N": [[6.11, 3.73, 0.25], [2.49, 9.22, 5.61], [7.54, 6.66, 4.75], [9.27, 6.88, 6.82], [10.54, 6.71, 0.56], [3.85, 0.47, 1.5], [10.69, 4.34, 2.22], [5.7, 9.85, 1.84], [10.98, 9.6, 10.14], [10.06, 8.46, 4.51], [6.28, 6.47, 10.67], [0.87, 10.31, 3.47], [8.72, 7.92, 9.56]], "O": [[7.8, 4.51, 6.42], [4.22, 8.21, 10.83], [4.84, 4.77, 6.96], [6.18, 7.14, 2.39], [4.08, 7.14, 6.24], [6.94, 4.31, 2.81], [9.23, 6.58, 2.85], [0.78, 2.74, 4.15], [4.22, 4.08, 2.02], [8.42, 2.85, 1.36], [10.47, 1.57, 2.33], [3.78, 9.54, 8.47], [4.9, 5.21, 4.31], [10.86, 2.09, 8.7], [6.59, 6.71, 7.25], [10.79, 8.57, 7.71], [8.28, 2.13, 7.74], [0.66, 7.46, 2.74], [3.95, 5.23, 10.68], [9.61, 4.23, 8.22], [4.47, 2.71, 5.17], [2.68, 4.57, 5.5], [2.67, 0.71, 4.29], [3.36, 2.65, 10.99], [1.88, 2.32, 2.11], [8.61, 5.11, 10.69], [6.25, 1.71, 2.09], [1.98, 4.98, 2.87], [7.01, 4.31, 8.86], [0.05, 4.19, 10.34], [2.92, 6.97, 3.96], [2.11, 9.04, 0.94], [10.68, 6.34, 9.08], [9.18, 3.04, 4.02], [4.45, 6.96, 8.68], [10.33, 1.91, 6.13], [3.71, 6.74, 1.64], [3.95, 0.48, 6.5], [7.92, 8.91, 3.21], [10.54, 9.41, 1.52], [3.28, 9.26, 3.03], [9.81, 10.93, 7.92], [1.3, 6.85, 6.09], [6.21, 8.9, 9.42], [1.47, 0.5, 0.4], [5.16, 0.44, 4.02], [1.24, 4.25, 7.9], [7.77, 8.51, 0.69], [10.79, 4.58, 5.55], [1.39, 10.65, 7.92]], "Si": [[2.73, 7.55, 5.47], [4.39, 3.86, 0.44], [7.21, 7.91, 10.25], [2.71, 1.49, 0.89], [9.6, 2.93, 2.42], [0.03, 3.7, 8.78], [10.92, 8.99, 3.13], [6.86, 3.16, 1.7], [8.64, 7.65, 3.96], [4.61, 6.61, 0.2], [6.8, 8.62, 2.08], [4.14, 1.14, 5.07], [4.65, 8.5, 9.22], [5.02, 6.35, 7.29], [5.34, 0.42, 2.38], [9.7, 7.38, 8.34], [4.24, 4.26, 5.53], [1.13, 3.69, 2.75], [10.18, 5.55, 10.44], [8.12, 3.76, 7.82], [0.04, 10.04, 8.5], [2.41, 10.09, 4.16], [7.83, 6.16, 6.31], [9.79, 1.48, 7.63], [10.57, 6.11, 2.11], [0.85, 10.0, 0.44], [7.02, 4.89, 10.39], [10.4, 3.12, 5.07]]}}, "density": {"method": "The volume that VASP's r²SCAN+rVV10 gave after the learned potential's quench.", "known_error": "It was 4% from the measured density (root mean square) in 45 oxide glasses and dense films.", "g_per_cm3": 2.49}, "thermal_conductivity": {"method": "Calculated by the harmonic theory of Allen and Feldman, in r²SCAN+rVV10 without spin, by our plane-wave PAW DFT code. That relaxed the cell's atoms again at its volume, to 0.003 eV/Å, and found its force constants by perturbation theory, at 500 eV and Γ. They were interpolated to 4×4×4 wavevectors, with the long-ranged forces of the Born charges. A mode's diffusivity sums its couplings to the others by the heat flux, and we gave that sum's delta function a Gaussian's standard deviation of 1.6 meV, which is four spacings of the lower half of the modes. The modes have Bose–Einstein statistics, and the structure is frozen at every temperature. Anharmonicity, the long free paths of sound waves, any electrons' heat and a film's interfaces are left out.", "known_error": "It usually reads low, and it failed its check on films. For about 55 bulk oxide glasses at room temperature, it gave a median 0.8 of the measured value, and 0.65 to 1.1 for eight in ten. About a quarter of those were measured as diffusivities, which we multiplied by our own heat capacities. For 19 oxide and nitride films the median was 0.8 too, but that range was 0.5 to 1.6, and it predicted the changes between one laboratory's films no better than assuming none. In–Zn and In–Ga–Zn oxides read 0.45 to 0.75, and no oxide of Hf or Zr could be checked. Other temperatures are nearly unchecked, and the cold values can be much lower still, as Si₃N₄'s was at 100 K.", "at_300_k_w_per_m_k": 0.95, "along_x_y_and_z_at_300_k_w_per_m_k": [0.913, 1.02, 0.923], "by_temperature_w_per_m_k": {"100 K": 0.396, "150 K": 0.6, "200 K": 0.752, "250 K": 0.865, "300 K": 0.95, "400 K": 1.07, "500 K": 1.14, "600 K": 1.18}}, "dielectric_response": {"method": "Perturbation theory in r²SCAN+rVV10 by our DFT code, on a shifted 2×2×2 mesh, with the ions' part from the harmonic modes at Γ. One soft mode can dominate that part in a cell.", "known_error": "These weren't themselves checked against measurements. In 356 oxide cells both constants were a median 2% above those of a method in VASP, whose static constant erred by about 25% against measured oxides. That one was 1.6 to 1.8 times too high for five of nine films with much La or Zr, and only 0.4 to 0.6 of the four highest measured constants, those of Nb₂O₅, SrTa₂O₆, LaLuO₃ and a bismuth borate.", "electronic_dielectric_constant": 2.54, "static_dielectric_constant": 5.13, "mean_born_charges_e": {"Al": 2.75, "N": -2.06, "O": -1.72, "Si": 3.15}}, "run_times": ["r²SCAN+rVV10 relaxation, perturbation theory with a field and Allen–Feldman sums in our DFT code (100 atoms): 382 s on 16 vCPUs (AMD EPYC)."]}